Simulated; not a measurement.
{"formula": "SrIr2GeSi", "space_group": "P4/nmm", "property": "band gap", "method": {"name": "HSE06, without phonons or spin–orbit coupling", "program": "dft", "known_error": "In our tests HSE06 closed several narrow gaps, of up to 0.3 eV, and an optical one of 0.75 eV. A zero can also be false where the real crystal has a lower symmetry."}, "values": {"band_gap_eV": 0.0, "band_gap_with_spin_orbit_eV": null}, "structure": {"origin_choice": 2, "cell": {"a": 4.247, "c": 10.03}, "sites": [["Sr", "2c", 0.25, 0.25, 0.2503], ["Ir", "2a", 0.75, 0.25, 0], ["Ir", "2c", 0.25, 0.25, 0.6334], ["Ge", "2b", 0.75, 0.25, 0.5], ["Si", "2c", 0.25, 0.25, 0.8783]], "relaxed_in": "r²SCAN", "starting_structure": "a calculated one from the Open Quantum Materials Database"}, "ground_state": {"method": "r²SCAN", "program": "dft", "energy_above_hull_meV_per_atom": 64, "band_gap_eV": 0.0, "band_gap_with_spin_orbit_eV": 0.0, "magnetic_order": "none"}, "notes_on_the_results": {"notes": ["HSE06 with spin–orbit coupling wasn't run, since so plain a metal would have no gap with it either.", "The remaining notes are on the crystal's structure and ground state.", "The crystal lies 64 meV per atom above another structure of this formula, one from OQMD in space group I4mm."]}, "run_times": {"this_property": ["HSE06 single point with band energies (10 atoms, 147 k-points, bands at 10 k-points): 40 s on 16 vCPUs (Intel Xeon)."]}}